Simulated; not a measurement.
{"material": "V₂AlC on Ga₂AsSb(110)", "family": "metallic compounds on III–V and II–VI semiconductors", "design": {"semiconductor": "Ga2AsSb", "face": "(110)", "contact": "V2AlC"}, "name": "V₂AlC on Ga₂AsSb(110)", "semiconductor": "Ga2AsSb", "semiconductor_face": "(110)", "contact": "V2AlC", "contact_structure": "MAX phase", "contact_space_group": "P6_3/mmc", "spin": "none, so any magnetic order is left out", "terminating_element": null, "segregated_element": null, "method": "Periodic cells of alternating semiconductor and contact, each with two interfaces and its own orientation of the contact, which takes the strain. The learned potential PET-MAD chose each cell's endings and arrangement. Our DFT code then relaxed all but the semiconductor's middle in r²SCAN (PAW, 480 eV). A barrier joins r²SCAN's Fermi level to the bulk's HSE06 band edges through the electrostatic potential in that middle, with spin–orbit coupling in the valence edge. It and the interface energy are means of the cell's two interfaces. The interface energy is against the bulk semiconductor and the strained contact, whose strain energy is the learned potential's, at the chemical potentials given, which are in the middle of any range that is left free, and against the pure element for any added atoms. That with no reservoir has each cell at the potentials that favour it least, of those that the two crystals allow with the difference between the two mixed elements held as given. A relaxation has settled once its forces are under 0.12 eV/Å and the next step promises under 0.03 eV, or once they are under 0.35 eV/Å and two steps have gained under 0.03 eV.", "check_against_measurements": {"summary": "This method failed its comparison with measurements on such contacts. Against 47 published barriers of cleanly laid contacts on III–V crystals, nearly all pure metals and two on an antimony-covered face, it was 0.30 eV off (root mean square), and 0.19 eV too low on average. The difference between two contacts on one crystal was 0.22 eV off, which is worse than the 0.17 eV of predicting none, though the difference between two semiconductors under one metal did beat that. These compounds, the ordered alloys and interface energies are unchecked. So these values are this method's, and aren't known to be a real contact's.", "properties": {}}, "notes": ["arsenic's chemical potential is against its layers as r²SCAN relaxed them, which lie much further apart than in grey arsenic", "every interface is clean and at 0 K; the search lets the outer 3 to 4 Å of each crystal mix, which for a reactive metal can take up most or all of the contact, as that may be only 11 Å thick", "the search is short and can miss the lowest arrangement, and the barriers have no image lowering or band bending", "the k-mesh is shifted to leave out the zone's centre, so states at a band's very edge aren't sampled; a negative barrier means that the Fermi level lies in the band, and its size is rough", "VASP supplied the band edges' small steps from the k-mesh to the true extrema, and the spin–orbit shift", "the two mixed elements' chemical potentials differ as the energies of formation of GaAs and GaSb do, or as nearly as the contact allows", "Ga₂AsSb is an ordered crystal, which stands for the alloy with equal parts", "a parent compound's calculated gap is 0.2 to 0.4 eV too narrow, so this crystal's is probably narrower than the real alloy's"], "caution": "Some of these results are doubtful; see the notes after them.", "electron_barrier_eV": 0.04, "hole_barrier_eV": 0.37, "hse06_band_gap_eV": 0.41, "interface_energy_J_per_m2": 0.81, "interface_energy_with_no_reservoir_J_per_m2": 1.81, "values_are": "means over the cells", "cells_without_a_result": 0, "barrier_standard_error_eV": 0.08, "barrier_standard_error_is": "from the 0.14 eV by which such a contact's cells usually scatter", "chemical_potentials_against_the_elements_eV": {"Ga": -0.2, "As": -0.63, "Sb": -0.2, "V": -0.41, "Al": -0.82, "C": -0.82}, "cells": [{"contact_face": "(0001)", "contact_strains_percent": [-0.2, -6.5], "area_angstrom2": 74.0, "formula": "C44Al33As19Ga39Sb22V88", "electron_barrier_eV": -0.02, "hole_barrier_eV": 0.43, "interface_energy_J_per_m2": 0.71, "k_mesh": [4, 4, 1], "largest_force_eV_per_angstrom": 0.04, "relaxation_settled": true, "thickest_mixed_layer_angstrom": 0.0, "contact_atoms": 165, "contact_atoms_over_3.6_angstrom_from_the_semiconductors": 128, "structure_from_the_learned_potential": {"lattice_angstrom": [[4.176, 5.905, 0.0], [-8.351, 5.905, 0.0], [2.979, -1.206, 52.28]], "species": ["V", "V", "V", "V", "V", "V", "V", "V", "V", "V", "V", "C", "C", "C", "C", "C", "C", "C", "C", "C", "C", "C", "V", "V", "V", "V", "V", "V", "V", "V", "V", "V", "V", "As", "Ga", "Ga", "Sb", "Ga", "Sb", "Sb", "Ga", "As", "As", "As", "Ga", "Ga", "Ga", "Ga", "Ga", "Sb", "Sb", "Sb", "As", "Ga", "As", "Ga", "As", "Ga", "Ga", "Sb", "Ga", "Sb", "Ga", "Sb", "As", "Ga", "As", "Ga", "As", "Ga", "Ga", "Sb", "Ga", "Sb", "Ga", "Sb", "As", "Ga", "As", "Ga", "As", "Ga", "Ga", "Sb", "Ga", "Sb", "Ga", "Sb", "As", "As", "As", "Ga", "Ga", "Ga", "Ga", "Ga", "Sb", "Ga", "Sb", "Sb", "Ga", "Ga", "As", "As", "Ga", "As", "Sb", "Ga", "Sb", "Sb", "Ga", "Ga", "Sb", "V", "V", "V", "V", "V", "V", "V", "V", "V", "V", "V", "C", "C", "C", "C", "C", "C", "C", "C", "C", "C", "C", "V", "V", "V", "V", "V", "V", "V", "V", "V", "V", "V", "Al", "Al", "Al", "Al", "Al", "Al", "Al", "Al", "Al", "Al", "Al", "V", "V", "V", "V", "V", "V", "V", "V", "V", "V", "V", "C", "C", "C", "C", "C", "C", "C", "C", "C", "C", "C", "V", "V", "V", "V", "V", "V", "V", "V", "V", "V", "V", "Al", "Al", "Al", "Al", "Al", "Al", "Al", "Al", "Al", "Al", "Al", "V", "V", "V", "V", "V", "V", "V", "V", "V", "V", "V", "C", "C", "C", "C", "C", "C", "C", "C", "C", "C", "C", "V", "V", "V", "V", "V", "V", "V", "V", "V", "V", "V", "Al", "Al", "Al", "Al", "Al", "Al", "Al", "Al", "Al", "Al", "Al"], "cartesian_positions_angstrom": [[-7.496, 6.587, -16.173], [-4.797, 7.119, -16.161], [-5.592, 4.405, -16.161], [-4.05, 9.791, -16.154], [1.612, 3.38, -16.147], [2.363, 6.033, -16.132], [0.48, 8.171, -16.12], [-1.037, 2.839, -16.112], [-2.909, 4.982, -16.11], [-2.155, 7.633, -16.113], [-0.291, 5.51, -16.091], [-5.976, 6.025, -15.065], [-4.449, 11.406, -15.026], [-5.212, 8.718, -15.016], [-4.067, 3.88, -15.005], [0.473, 2.276, -14.984], [2.01, 7.628, -14.982], [-2.553, 9.238, -14.95], [1.239, 4.946, -14.929], [-3.313, 6.576, -14.924], [-1.418, 4.416, -14.914], [-0.664, 7.107, -14.894], [-6.352, 7.624, -13.916], [-4.505, 5.461, -13.88], [-2.946, 10.886, -13.854], [2.805, 4.389, -13.841], [-0.661, 1.164, -13.823], [0.872, 6.556, -13.812], [-1.031, 8.735, -13.818], [-2.576, 3.31, -13.806], [-3.716, 8.17, -13.811], [0.121, 3.856, -13.765], [-1.805, 5.988, -13.72], [1.752, 3.217, -11.949], [-3.465, 4.608, -11.723], [-4.348, 11.161, -11.664], [-5.856, 6.202, -11.626], [-0.171, 5.577, -11.591], [-2.251, 7.737, -11.617], [2.075, 7.572, -11.548], [2.013, 3.212, -9.463], [-4.188, 10.346, -9.34], [-0.083, 4.533, -9.316], [-4.064, 4.342, -9.329], [-2.063, 9.003, -9.341], [-2.024, 3.004, -9.242], [-4.175, 5.832, -7.313], [-4.137, 11.71, -7.277], [-0.036, 5.838, -7.246], [-6.27, 7.414, -7.424], [-2.102, 7.398, -7.297], [2.111, 7.303, -7.239], [-4.176, 4.429, -5.22], [-2.088, 8.96, -5.22], [-4.176, 10.334, -5.22], [2.088, 3.055, -5.22], [0.0, 4.429, -5.22], [-2.088, 3.055, -5.22], [-4.176, 5.803, -3.132], [-2.088, 7.381, -3.132], [-4.176, 11.708, -3.132], [-6.264, 7.381, -3.132], [0.0, 5.803, -3.132], [2.088, 7.381, -3.132], [-4.176, 4.429, -1.044], [-2.088, 8.96, -1.044], [-4.176, 10.334, -1.044], [2.088, 3.055, -1.044], [0.0, 4.429, -1.044], [-2.088, 3.055, -1.044], [-4.176, 5.803, 1.044], [-2.088, 7.381, 1.044], [-4.176, 11.708, 1.044], [-6.264, 7.381, 1.044], [0.0, 5.803, 1.044], [2.088, 7.381, 1.044], [-4.176, 4.429, 3.132], [-2.088, 8.96, 3.132], [-4.176, 10.334, 3.132], [2.088, 3.055, 3.132], [0.0, 4.429, 3.132], [-2.088, 3.055, 3.132], [-4.176, 5.803, 5.22], [-2.088, 7.381, 5.22], [-4.176, 11.708, 5.22], [-6.264, 7.381, 5.22], [0.0, 5.803, 5.22], [2.088, 7.381, 5.22], [-0.001, 4.407, 7.288], [-4.182, 4.403, 7.292], [-4.178, 10.349, 7.337], [-6.263, 8.977, 7.286], [-2.1, 8.958, 7.298], [-2.084, 3.016, 7.337], [-4.248, 5.836, 9.307], [0.01, 5.783, 9.341], [-2.086, 7.294, 9.328], [-4.143, 11.707, 9.451], [-6.288, 7.425, 9.392], [2.081, 7.344, 9.467], [-2.177, 3.266, 11.321], [-2.032, 8.856, 11.371], [-4.3, 4.534, 11.398], [-0.025, 4.453, 11.431], [-6.256, 8.981, 11.484], [-4.057, 10.214, 11.489], [-2.164, 7.5, 13.702], [-4.39, 5.518, 13.731], [-6.486, 7.668, 13.764], [2.426, 5.966, 13.81], [-0.281, 5.156, 13.826], [-3.389, 10.5, 13.882], [-2.45, 3.008, 13.926], [-6.034, 5.875, 15.892], [-4.116, 3.746, 15.958], [-3.35, 6.435, 15.983], [-2.629, 9.1, 15.984], [0.399, 2.146, 15.991], [-0.711, 6.954, 15.997], [-5.264, 8.613, 15.994], [-1.421, 4.276, 16.044], [1.173, 4.854, 16.043], [-4.552, 11.241, 16.064], [1.95, 7.476, 16.124], [-4.887, 6.987, 17.066], [-5.646, 4.299, 17.09], [-7.541, 6.455, 17.103], [-2.99, 4.828, 17.114], [1.569, 3.207, 17.133], [-2.216, 7.51, 17.155], [0.422, 8.061, 17.165], [-4.118, 9.662, 17.179], [-1.09, 2.688, 17.204], [-0.327, 5.381, 17.212], [2.324, 5.892, 17.258], [-4.519, 5.394, 18.27], [-6.381, 7.51, 18.292], [-2.958, 10.767, 18.291], [-1.089, 8.625, 18.295], [-3.747, 8.051, 18.298], [-1.866, 5.919, 18.316], [-2.619, 3.26, 18.335], [0.074, 3.762, 18.343], [2.711, 4.28, 18.345], [-0.67, 1.09, 18.35], [0.8, 6.465, 18.366], [-2.598, 9.183, 20.501], [-3.359, 6.493, 20.508], [-4.119, 3.822, 20.507], [-4.487, 11.323, 20.517], [-5.25, 8.633, 20.517], [-6.01, 5.961, 20.505], [1.964, 7.576, 20.524], [1.203, 4.886, 20.533], [0.455, 2.199, 20.523], [-0.706, 7.043, 20.517], [-1.452, 4.351, 20.52], [-3.742, 8.062, 22.711], [-4.503, 5.379, 22.711], [-1.088, 8.601, 22.711], [2.712, 4.303, 22.714], [-6.398, 7.523, 22.714], [-2.982, 10.746, 22.71], [0.81, 6.453, 22.714], [0.052, 3.767, 22.716], [-0.706, 1.082, 22.714], [-1.848, 5.916, 22.713], [-2.607, 3.232, 22.713], [-4.127, 9.66, 23.873], [-4.886, 6.976, 23.873], [-5.647, 4.293, 23.873], [2.325, 5.902, 23.874], [1.567, 3.218, 23.874], [-7.544, 6.439, 23.874], [0.426, 8.051, 23.874], [-0.333, 5.366, 23.874], [-1.092, 2.681, 23.874], [-2.23, 7.514, 23.874], [-2.99, 4.83, 23.874], [-2.613, 9.111, 25.036], [-3.373, 6.427, 25.037], [-4.132, 3.743, 25.036], [-4.51, 11.258, 25.036], [-5.27, 8.574, 25.037], [-6.029, 5.89, 25.036], [1.942, 7.5, 25.037], [1.183, 4.816, 25.037], [0.424, 2.132, 25.037], [-0.716, 6.964, 25.037], [-1.475, 4.28, 25.037], [-3.764, 7.995, 27.233], [-4.523, 5.311, 27.233], [-1.106, 8.532, 27.233], [2.69, 4.237, 27.233], [-6.421, 7.458, 27.233], [-3.004, 10.68, 27.233], [0.792, 6.384, 27.233], [0.033, 3.7, 27.233], [-0.726, 1.016, 27.233], [-1.866, 5.848, 27.233], [-2.625, 3.163, 27.233], [-2.616, 9.108, 29.428], [-3.375, 6.424, 29.428], [-4.134, 3.74, 29.428], [-4.514, 11.256, 29.429], [-5.273, 8.572, 29.429], [-6.032, 5.888, 29.429], [1.941, 7.497, 29.428], [1.181, 4.813, 29.429], [0.422, 2.129, 29.429], [-0.717, 6.96, 29.428], [-1.476, 4.276, 29.429], [-4.13, 9.658, 30.586], [-4.889, 6.975, 30.586], [-5.648, 4.29, 30.586], [2.326, 5.9, 30.587], [1.566, 3.216, 30.587], [-7.545, 6.437, 30.587], [0.427, 8.047, 30.586], [-0.332, 5.362, 30.586], [-1.091, 2.678, 30.587], [-2.232, 7.51, 30.586], [-2.99, 4.826, 30.586], [-3.745, 8.062, 31.751], [-4.504, 5.378, 31.75], [-1.087, 8.597, 31.748], [2.71, 4.303, 31.753], [-6.402, 7.526, 31.754], [-2.986, 10.746, 31.752], [0.814, 6.448, 31.75], [0.054, 3.765, 31.754], [-0.705, 1.081, 31.753], [-1.844, 5.913, 31.75], [-2.602, 3.228, 31.75], [-2.594, 9.176, 33.944], [-3.354, 6.496, 33.941], [-4.116, 3.807, 33.932], [-4.5, 11.317, 33.954], [-5.26, 8.646, 33.957], [-6.022, 5.962, 33.948], [1.959, 7.554, 33.945], [1.2, 4.88, 33.958], [0.437, 2.198, 33.961], [-0.688, 7.026, 33.942], [-1.454, 4.34, 33.947]]}, "structure_relaxed_in_r2scan": {"lattice_angstrom": [[4.176, 5.905, 0.0], [-8.351, 5.905, 0.0], [2.975, -1.193, 52.201]], "species": ["V", "V", "V", "V", "V", "V", "V", "V", "V", "V", "V", "C", "C", "C", "C", "C", "C", "C", "C", "C", "C", "C", "V", "V", "V", "V", "V", "V", "V", "V", "V", "V", "V", "As", "Ga", "Ga", "Sb", "Ga", "Sb", "Sb", "Ga", "As", "As", "As", "Ga", "Ga", "Ga", "Ga", "Ga", "Sb", "Sb", "Sb", "As", "Ga", "As", "Ga", "As", "Ga", "Ga", "Sb", "Ga", "Sb", "Ga", "Sb", "As", "Ga", "As", "Ga", "As", "Ga", "Ga", "Sb", "Ga", "Sb", "Ga", "Sb", "As", "Ga", "As", "Ga", "As", "Ga", "Ga", "Sb", "Ga", "Sb", "Ga", "Sb", "As", "As", "As", "Ga", "Ga", "Ga", "Ga", "Ga", "Sb", "Ga", "Sb", "Sb", "Ga", "Ga", "As", "As", "Ga", "As", "Sb", "Ga", "Sb", "Sb", "Ga", "Ga", "Sb", "V", "V", "V", "V", "V", "V", "V", "V", "V", "V", "V", "C", "C", "C", "C", "C", "C", "C", "C", "C", "C", "C", "V", "V", "V", "V", "V", "V", "V", "V", "V", "V", "V", "Al", "Al", "Al", "Al", "Al", "Al", "Al", "Al", "Al", "Al", "Al", "V", "V", "V", "V", "V", "V", "V", "V", "V", "V", "V", "C", "C", "C", "C", "C", "C", "C", "C", "C", "C", "C", "V", "V", "V", "V", "V", "V", "V", "V", "V", "V", "V", "Al", "Al", "Al", "Al", "Al", "Al", "Al", "Al", "Al", "Al", "Al", "V", "V", "V", "V", "V", "V", "V", "V", "V", "V", "V", "C", "C", "C", "C", "C", "C", "C", "C", "C", "C", "C", "V", "V", "V", "V", "V", "V", "V", "V", "V", "V", "V", "Al", "Al", "Al", "Al", "Al", "Al", "Al", "Al", "Al", "Al", "Al"], "cartesian_positions_angstrom": [[-7.493, 6.581, -16.147], [-4.807, 7.11, -16.152], [-5.584, 4.402, -16.143], [-4.048, 9.798, -16.133], [1.617, 3.366, -16.138], [2.381, 6.03, -16.125], [0.488, 8.172, -16.111], [-1.034, 2.829, -16.098], [-2.906, 4.969, -16.097], [-2.155, 7.635, -16.103], [-0.283, 5.502, -16.076], [-5.978, 6.014, -15.036], [-4.442, 11.399, -14.99], [-5.205, 8.714, -15.005], [-4.057, 3.877, -14.987], [0.478, 2.263, -14.958], [2.015, 7.623, -14.964], [-2.539, 9.234, -14.932], [1.248, 4.942, -14.928], [-3.305, 6.558, -14.93], [-1.414, 4.412, -14.881], [-0.657, 7.091, -14.892], [-6.337, 7.62, -13.896], [-4.505, 5.459, -13.866], [-2.939, 10.869, -13.81], [2.802, 4.378, -13.834], [-0.675, 1.147, -13.788], [0.886, 6.544, -13.807], [-1.0, 8.705, -13.805], [-2.586, 3.292, -13.781], [-3.702, 8.15, -13.831], [0.14, 3.84, -13.786], [-1.805, 6.0, -13.707], [1.714, 3.207, -11.929], [-3.356, 4.717, -11.743], [-4.426, 11.196, -11.676], [-5.859, 6.157, -11.647], [-0.234, 5.465, -11.64], [-2.352, 7.809, -11.638], [2.034, 7.56, -11.566], [2.003, 3.209, -9.446], [-4.202, 10.361, -9.344], [-0.103, 4.528, -9.311], [-4.023, 4.363, -9.332], [-2.036, 9.06, -9.361], [-2.026, 2.966, -9.236], [-4.16, 5.83, -7.316], [-4.133, 11.702, -7.272], [-0.051, 5.841, -7.242], [-6.268, 7.409, -7.406], [-2.099, 7.429, -7.312], [2.111, 7.29, -7.219], [-4.176, 4.429, -5.22], [-2.088, 8.96, -5.22], [-4.176, 10.334, -5.22], [2.088, 3.055, -5.22], [0.0, 4.429, -5.22], [-2.088, 3.055, -5.22], [-4.176, 5.803, -3.132], [-2.088, 7.381, -3.132], [-4.176, 11.708, -3.132], [-6.264, 7.381, -3.132], [0.0, 5.803, -3.132], [2.088, 7.381, -3.132], [-4.176, 4.429, -1.044], [-2.088, 8.96, -1.044], [-4.176, 10.334, -1.044], [2.088, 3.055, -1.044], [0.0, 4.429, -1.044], [-2.088, 3.055, -1.044], [-4.176, 5.803, 1.044], [-2.088, 7.381, 1.044], [-4.176, 11.708, 1.044], [-6.264, 7.381, 1.044], [0.0, 5.803, 1.044], [2.088, 7.381, 1.044], [-4.176, 4.429, 3.132], [-2.088, 8.96, 3.132], [-4.176, 10.334, 3.132], [2.088, 3.055, 3.132], [0.0, 4.429, 3.132], [-2.088, 3.055, 3.132], [-4.176, 5.803, 5.22], [-2.088, 7.381, 5.22], [-4.176, 11.708, 5.22], [-6.264, 7.381, 5.22], [0.0, 5.803, 5.22], [2.088, 7.381, 5.22], [0.001, 4.409, 7.285], [-4.184, 4.41, 7.293], [-4.176, 10.362, 7.34], [-6.264, 8.977, 7.301], [-2.106, 8.962, 7.308], [-2.086, 3.015, 7.353], [-4.261, 5.836, 9.316], [0.019, 5.766, 9.353], [-2.082, 7.278, 9.316], [-4.131, 11.71, 9.472], [-6.285, 7.455, 9.418], [2.081, 7.346, 9.479], [-2.186, 3.255, 11.359], [-2.03, 8.815, 11.379], [-4.319, 4.537, 11.405], [-0.036, 4.472, 11.466], [-6.229, 9.032, 11.527], [-4.017, 10.23, 11.502], [-2.198, 7.502, 13.75], [-4.464, 5.4, 13.818], [-6.613, 7.762, 13.821], [2.428, 5.942, 13.865], [-0.355, 5.201, 13.872], [-3.334, 10.571, 13.932], [-2.523, 3.024, 13.949], [-6.038, 5.901, 15.906], [-4.108, 3.738, 15.997], [-3.344, 6.435, 15.998], [-2.646, 9.087, 15.986], [0.408, 2.131, 16.038], [-0.727, 6.949, 15.986], [-5.238, 8.592, 16.007], [-1.42, 4.269, 16.05], [1.177, 4.841, 16.024], [-4.551, 11.246, 16.075], [1.965, 7.478, 16.127], [-4.887, 6.979, 17.095], [-5.65, 4.304, 17.084], [-7.536, 6.444, 17.139], [-2.983, 4.83, 17.127], [1.578, 3.21, 17.143], [-2.216, 7.512, 17.164], [0.423, 8.057, 17.165], [-4.115, 9.665, 17.192], [-1.087, 2.693, 17.219], [-0.324, 5.383, 17.199], [2.32, 5.888, 17.253], [-4.516, 5.391, 18.28], [-6.387, 7.519, 18.31], [-2.962, 10.758, 18.305], [-1.092, 8.621, 18.304], [-3.744, 8.057, 18.315], [-1.855, 5.919, 18.328], [-2.618, 3.253, 18.345], [0.07, 3.777, 18.345], [2.712, 4.282, 18.353], [-0.688, 1.087, 18.367], [0.8, 6.465, 18.361], [-2.582, 9.193, 20.508], [-3.344, 6.506, 20.512], [-4.106, 3.839, 20.51], [-4.467, 11.332, 20.52], [-5.23, 8.646, 20.52], [-5.993, 5.973, 20.508], [1.978, 7.593, 20.528], [1.22, 4.905, 20.531], [0.471, 2.216, 20.522], [-0.692, 7.062, 20.517], [-1.437, 4.37, 20.521], [-3.741, 8.069, 22.703], [-4.502, 5.386, 22.703], [-1.087, 8.607, 22.704], [2.712, 4.309, 22.705], [-6.399, 7.531, 22.705], [-2.982, 10.752, 22.704], [0.81, 6.459, 22.705], [0.05, 3.774, 22.706], [-0.707, 1.088, 22.704], [-1.846, 5.923, 22.705], [-2.606, 3.239, 22.704], [-4.125, 9.661, 23.863], [-4.885, 6.977, 23.863], [-5.644, 4.294, 23.864], [2.326, 5.903, 23.863], [1.567, 3.219, 23.863], [-7.542, 6.439, 23.862], [0.428, 8.051, 23.863], [-0.331, 5.367, 23.864], [-1.091, 2.682, 23.863], [-2.228, 7.515, 23.864], [-2.988, 4.831, 23.864], [-2.611, 9.107, 25.022], [-3.37, 6.422, 25.022], [-4.13, 3.738, 25.023], [-4.509, 11.253, 25.022], [-5.269, 8.569, 25.022], [-6.028, 5.885, 25.023], [1.943, 7.495, 25.023], [1.184, 4.812, 25.023], [0.425, 2.127, 25.022], [-0.714, 6.959, 25.023], [-1.473, 4.274, 25.023], [-3.776, 7.979, 27.208], [-4.536, 5.294, 27.208], [-1.119, 8.516, 27.209], [2.677, 4.221, 27.208], [-6.434, 7.442, 27.208], [-3.017, 10.663, 27.208], [0.779, 6.369, 27.209], [0.019, 3.684, 27.208], [-0.74, 1.0, 27.208], [-1.878, 5.831, 27.209], [-2.638, 3.147, 27.209], [-2.613, 9.104, 29.394], [-3.373, 6.42, 29.394], [-4.132, 3.736, 29.394], [-4.511, 11.252, 29.394], [-5.27, 8.568, 29.394], [-6.03, 5.884, 29.394], [1.942, 7.494, 29.394], [1.183, 4.81, 29.394], [0.424, 2.126, 29.394], [-0.715, 6.957, 29.395], [-1.474, 4.272, 29.395], [-4.129, 9.66, 30.552], [-4.888, 6.976, 30.553], [-5.648, 4.291, 30.552], [2.326, 5.902, 30.553], [1.566, 3.218, 30.552], [-7.545, 6.439, 30.552], [0.427, 8.049, 30.554], [-0.332, 5.364, 30.554], [-1.09, 2.68, 30.554], [-2.231, 7.511, 30.553], [-2.99, 4.828, 30.554], [-3.747, 8.068, 31.711], [-4.506, 5.383, 31.711], [-1.09, 8.604, 31.71], [2.708, 4.31, 31.712], [-6.403, 7.531, 31.711], [-2.987, 10.752, 31.71], [0.811, 6.456, 31.711], [0.052, 3.771, 31.712], [-0.707, 1.088, 31.713], [-1.848, 5.918, 31.712], [-2.605, 3.234, 31.711], [-2.578, 9.197, 33.89], [-3.339, 6.515, 33.887], [-4.098, 3.828, 33.883], [-4.486, 11.335, 33.899], [-5.248, 8.667, 33.902], [-6.008, 5.984, 33.896], [1.978, 7.571, 33.893], [1.216, 4.898, 33.904], [0.452, 2.212, 33.904], [-0.673, 7.045, 33.891], [-1.434, 4.352, 33.895]]}}, {"contact_face": "(0001)", "contact_strains_percent": [-0.2, -6.5], "area_angstrom2": 74.0, "formula": "C44Al33As18Ga41Sb23V88", "electron_barrier_eV": 0.08, "hole_barrier_eV": 0.33, "interface_energy_J_per_m2": 0.78, "k_mesh": [4, 4, 1], "largest_force_eV_per_angstrom": 0.117, "relaxation_settled": true, "thickest_mixed_layer_angstrom": 0.0, "contact_atoms": 165, "contact_atoms_over_3.6_angstrom_from_the_semiconductors": 133, "structure_from_the_learned_potential": {"lattice_angstrom": [[4.176, 5.905, 0.0], [-8.351, 5.905, 0.0], [-1.51, -1.134, 52.361]], "species": ["V", "V", "V", "V", "V", "V", "V", "V", "V", "V", "V", "C", "C", "C", "C", "C", "C", "C", "C", "C", "C", "C", "V", "V", "V", "V", "V", "V", "V", "V", "V", "V", "V", "Ga", "Ga", "Ga", "Ga", "Sb", "Sb", "Sb", "Sb", "Ga", "As", "As", "As", "Ga", "Ga", "Ga", "Ga", "Ga", "Sb", "Sb", "Sb", "As", "Ga", "As", "Ga", "As", "Ga", "Ga", "Sb", "Ga", "Sb", "Ga", "Sb", "As", "Ga", "As", "Ga", "As", "Ga", "Ga", "Sb", "Ga", "Sb", "Ga", "Sb", "As", "Ga", "As", "Ga", "As", "Ga", "Ga", "Sb", "Ga", "Sb", "Ga", "Sb", "As", "As", "As", "Ga", "Ga", "Ga", "Ga", "Ga", "Ga", "Sb", "Sb", "Sb", "As", "Ga", "As", "As", "Ga", "Ga", "Sb", "Sb", "Sb", "Ga", "Sb", "Ga", "Ga", "Ga", "V", "V", "V", "V", "V", "V", "V", "V", "V", "V", "V", "C", "C", "C", "C", "C", "C", "C", "C", "C", "C", "C", "V", "V", "V", "V", "V", "V", "V", "V", "V", "V", "V", "Al", "Al", "Al", "Al", "Al", "Al", "Al", "Al", "Al", "Al", "Al", "V", "V", "V", "V", "V", "V", "V", "V", "V", "V", "V", "C", "C", "C", "C", "C", "C", "C", "C", "C", "C", "C", "V", "V", "V", "V", "V", "V", "V", "V", "V", "V", "V", "Al", "Al", "Al", "Al", "Al", "Al", "Al", "Al", "Al", "Al", "Al", "V", "V", "V", "V", "V", "V", "V", "V", "V", "V", "V", "C", "C", "C", "C", "C", "C", "C", "C", "C", "C", "C", "V", "V", "V", "V", "V", "V", "V", "V", "V", "V", "V", "Al", "Al", "Al", "Al", "Al", "Al", "Al", "Al", "Al", "Al", "Al"], "cartesian_positions_angstrom": [[2.779, 6.67, -16.242], [-1.778, 3.472, -16.24], [0.502, 5.074, -16.23], [0.893, 2.384, -16.23], [-5.185, 9.898, -16.231], [-7.078, 5.609, -16.224], [-4.43, 4.53, -16.222], [-2.523, 8.823, -16.221], [-4.798, 7.213, -16.221], [0.101, 7.751, -16.218], [-2.152, 6.144, -16.216], [-0.732, 2.204, -15.111], [-4.544, 11.351, -15.089], [-6.444, 7.064, -15.072], [1.152, 6.505, -15.07], [1.531, 3.828, -15.073], [-3.407, 3.287, -15.068], [-1.887, 10.274, -15.06], [-4.166, 8.658, -15.063], [-1.14, 4.897, -15.051], [-3.788, 5.963, -15.046], [-1.508, 7.585, -15.018], [1.817, 7.949, -13.989], [-0.109, 3.641, -13.949], [-3.536, 10.099, -13.933], [-5.444, 5.825, -13.913], [-3.133, 7.412, -13.92], [2.191, 5.245, -13.897], [-0.466, 6.319, -13.899], [-2.783, 4.731, -13.894], [-5.798, 8.5, -13.899], [-0.851, 9.059, -13.883], [0.278, 0.954, -13.876], [-2.746, 8.885, -11.844], [0.818, 4.778, -11.769], [-4.747, 10.847, -11.746], [-4.615, 4.764, -11.714], [-0.825, 2.323, -11.706], [0.344, 7.789, -11.672], [-2.155, 6.137, -11.62], [-6.198, 7.16, -11.575], [-2.173, 9.006, -9.454], [-4.274, 10.364, -9.324], [0.186, 4.436, -9.328], [-4.208, 4.373, -9.278], [-1.988, 3.184, -9.352], [-6.204, 8.834, -9.298], [-4.147, 5.815, -7.277], [0.035, 5.86, -7.288], [-4.249, 11.722, -7.261], [-2.092, 7.395, -7.375], [2.094, 7.435, -7.328], [-6.274, 7.287, -7.249], [-4.176, 4.429, -5.22], [-2.088, 8.96, -5.22], [-4.176, 10.334, -5.22], [2.088, 3.055, -5.22], [0.0, 4.429, -5.22], [-2.088, 3.055, -5.22], [-4.176, 5.803, -3.132], [-2.088, 7.381, -3.132], [-4.176, 11.708, -3.132], [-6.264, 7.381, -3.132], [0.0, 5.803, -3.132], [2.088, 7.381, -3.132], [-4.176, 4.429, -1.044], [-2.088, 8.96, -1.044], [-4.176, 10.334, -1.044], [2.088, 3.055, -1.044], [0.0, 4.429, -1.044], [-2.088, 3.055, -1.044], [-4.176, 5.803, 1.044], [-2.088, 7.381, 1.044], [-4.176, 11.708, 1.044], [-6.264, 7.381, 1.044], [0.0, 5.803, 1.044], [2.088, 7.381, 1.044], [-4.176, 4.429, 3.132], [-2.088, 8.96, 3.132], [-4.176, 10.334, 3.132], [2.088, 3.055, 3.132], [0.0, 4.429, 3.132], [-2.088, 3.055, 3.132], [-4.176, 5.803, 5.22], [-2.088, 7.381, 5.22], [-4.176, 11.708, 5.22], [-6.264, 7.381, 5.22], [0.0, 5.803, 5.22], [2.088, 7.381, 5.22], [-0.006, 4.386, 7.288], [-4.174, 10.312, 7.288], [-4.159, 4.456, 7.321], [-2.07, 8.994, 7.284], [-2.1, 3.043, 7.306], [-6.256, 8.913, 7.353], [-0.083, 5.788, 9.32], [-4.151, 11.696, 9.343], [-4.12, 5.869, 9.396], [2.069, 7.26, 9.325], [-2.065, 7.443, 9.389], [-6.268, 7.366, 9.498], [-4.203, 10.259, 11.351], [-2.017, 2.902, 11.374], [-0.099, 4.444, 11.397], [-3.978, 4.414, 11.416], [-1.98, 9.07, 11.432], [2.001, 3.103, 11.547], [2.167, 7.121, 13.655], [-6.315, 6.087, 13.704], [-3.816, 7.765, 13.751], [-4.607, 10.634, 13.791], [-0.803, 8.173, 13.776], [-0.566, 4.897, 13.827], [-3.346, 4.746, 13.849], [1.437, 2.931, 13.924], [0.291, 6.81, 15.959], [-5.014, 9.01, 15.967], [-1.975, 5.196, 15.978], [-2.773, 10.583, 15.975], [-4.63, 6.271, 15.979], [-1.611, 2.544, 15.981], [2.92, 5.773, 15.997], [-7.297, 7.358, 16.0], [0.651, 4.144, 16.015], [-4.276, 3.594, 16.029], [-2.347, 7.898, 16.069], [-5.674, 7.535, 17.097], [-7.952, 5.91, 17.126], [-5.305, 4.846, 17.129], [0.02, 2.702, 17.138], [2.299, 4.319, 17.14], [-2.635, 3.778, 17.148], [-3.013, 6.456, 17.148], [-3.396, 9.14, 17.149], [1.919, 7.015, 17.153], [-0.357, 5.396, 17.168], [-0.72, 8.059, 17.189], [-6.315, 6.094, 18.298], [-4.063, 7.7, 18.301], [-0.61, 1.258, 18.304], [1.663, 2.869, 18.303], [-4.418, 10.385, 18.305], [1.285, 5.56, 18.307], [-3.661, 5.025, 18.312], [-0.998, 3.944, 18.312], [0.904, 8.242, 18.313], [-1.384, 6.621, 18.324], [-1.765, 9.328, 18.323], [-2.808, 10.547, 20.505], [-7.36, 7.323, 20.503], [-1.664, 2.489, 20.507], [-4.324, 3.564, 20.508], [-5.084, 8.933, 20.504], [0.611, 4.102, 20.503], [-2.049, 5.172, 20.509], [-4.708, 6.248, 20.504], [2.888, 5.712, 20.504], [0.231, 6.786, 20.508], [-2.434, 7.859, 20.504], [-1.762, 9.311, 22.702], [-6.317, 6.09, 22.702], [-0.621, 1.258, 22.702], [0.897, 8.237, 22.703], [-4.04, 7.7, 22.702], [1.655, 2.868, 22.701], [-1.001, 3.942, 22.703], [-3.66, 5.016, 22.703], [-4.419, 10.384, 22.702], [1.276, 5.552, 22.702], [-1.382, 6.627, 22.702], [-5.293, 4.847, 23.862], [-5.673, 7.531, 23.862], [0.022, 2.699, 23.862], [-2.636, 3.773, 23.862], [-3.395, 9.142, 23.861], [2.299, 4.31, 23.862], [-0.358, 5.384, 23.861], [-3.016, 6.458, 23.862], [-7.95, 5.921, 23.862], [1.92, 6.994, 23.862], [-0.738, 8.068, 23.861], [-2.75, 10.582, 25.026], [-7.305, 7.362, 25.026], [-1.611, 2.53, 25.026], [-4.269, 3.604, 25.026], [-5.028, 8.972, 25.026], [0.667, 4.14, 25.026], [-1.991, 5.214, 25.026], [-4.648, 6.288, 25.026], [2.944, 5.751, 25.026], [0.287, 6.825, 25.025], [-2.371, 7.898, 25.025], [-1.706, 9.351, 27.221], [-6.261, 6.13, 27.221], [-0.567, 1.298, 27.221], [0.952, 8.277, 27.221], [-3.983, 7.74, 27.221], [1.711, 2.909, 27.221], [-0.946, 3.982, 27.221], [-3.604, 5.056, 27.221], [-4.363, 10.424, 27.221], [1.331, 5.593, 27.221], [-1.326, 6.667, 27.221], [-2.752, 10.575, 29.417], [-7.308, 7.354, 29.417], [-1.614, 2.522, 29.417], [-4.271, 3.596, 29.417], [-5.03, 8.964, 29.417], [0.664, 4.133, 29.417], [-1.994, 5.206, 29.417], [-4.65, 6.28, 29.417], [2.942, 5.743, 29.417], [0.284, 6.817, 29.417], [-2.373, 7.891, 29.417], [-5.295, 4.839, 30.576], [-5.674, 7.523, 30.576], [0.02, 2.692, 30.576], [-2.638, 3.766, 30.576], [-3.397, 9.134, 30.576], [2.297, 4.303, 30.577], [-0.36, 5.376, 30.576], [-3.018, 6.45, 30.576], [-7.952, 5.913, 30.576], [1.917, 6.987, 30.576], [-0.74, 8.06, 30.577], [-1.762, 9.305, 31.741], [-6.316, 6.083, 31.741], [-0.622, 1.252, 31.74], [0.895, 8.231, 31.741], [-4.039, 7.694, 31.742], [1.656, 2.862, 31.74], [-1.003, 3.936, 31.74], [-3.66, 5.01, 31.741], [-4.418, 10.378, 31.741], [1.275, 5.547, 31.741], [-1.382, 6.62, 31.742], [-2.808, 10.535, 33.938], [-7.361, 7.311, 33.935], [-1.669, 2.482, 33.934], [-4.329, 3.56, 33.937], [-5.084, 8.925, 33.939], [0.606, 4.09, 33.932], [-2.053, 5.166, 33.938], [-4.704, 6.24, 33.94], [2.886, 5.703, 33.934], [0.222, 6.777, 33.938], [-2.429, 7.851, 33.939]]}, "structure_relaxed_in_r2scan": {"lattice_angstrom": [[4.176, 5.905, 0.0], [-8.351, 5.905, 0.0], [-1.502, -1.134, 52.301]], "species": ["V", "V", "V", "V", "V", "V", "V", "V", "V", "V", "V", "C", "C", "C", "C", "C", "C", "C", "C", "C", "C", "C", "V", "V", "V", "V", "V", "V", "V", "V", "V", "V", "V", "Ga", "Ga", "Ga", "Ga", "Sb", "Sb", "Sb", "Sb", "Ga", "As", "As", "As", "Ga", "Ga", "Ga", "Ga", "Ga", "Sb", "Sb", "Sb", "As", "Ga", "As", "Ga", "As", "Ga", "Ga", "Sb", "Ga", "Sb", "Ga", "Sb", "As", "Ga", "As", "Ga", "As", "Ga", "Ga", "Sb", "Ga", "Sb", "Ga", "Sb", "As", "Ga", "As", "Ga", "As", "Ga", "Ga", "Sb", "Ga", "Sb", "Ga", "Sb", "As", "As", "As", "Ga", "Ga", "Ga", "Ga", "Ga", "Ga", "Sb", "Sb", "Sb", "As", "Ga", "As", "As", "Ga", "Ga", "Sb", "Sb", "Sb", "Ga", "Sb", "Ga", "Ga", "Ga", "V", "V", "V", "V", "V", "V", "V", "V", "V", "V", "V", "C", "C", "C", "C", "C", "C", "C", "C", "C", "C", "C", "V", "V", "V", "V", "V", "V", "V", "V", "V", "V", "V", "Al", "Al", "Al", "Al", "Al", "Al", "Al", "Al", "Al", "Al", "Al", "V", "V", "V", "V", "V", "V", "V", "V", "V", "V", "V", "C", "C", "C", "C", "C", "C", "C", "C", "C", "C", "C", "V", "V", "V", "V", "V", "V", "V", "V", "V", "V", "V", "Al", "Al", "Al", "Al", "Al", "Al", "Al", "Al", "Al", "Al", "Al", "V", "V", "V", "V", "V", "V", "V", "V", "V", "V", "V", "C", "C", "C", "C", "C", "C", "C", "C", "C", "C", "C", "V", "V", "V", "V", "V", "V", "V", "V", "V", "V", "V", "Al", "Al", "Al", "Al", "Al", "Al", "Al", "Al", "Al", "Al", "Al"], "cartesian_positions_angstrom": [[2.781, 6.682, -16.218], [-1.78, 3.472, -16.226], [0.495, 5.078, -16.204], [0.887, 2.396, -16.216], [-5.196, 9.914, -16.218], [-7.096, 5.623, -16.211], [-4.446, 4.538, -16.208], [-2.537, 8.839, -16.211], [-4.813, 7.231, -16.218], [0.112, 7.753, -16.213], [-2.159, 6.146, -16.212], [-0.737, 2.212, -15.081], [-4.548, 11.353, -15.054], [-6.448, 7.069, -15.052], [1.15, 6.507, -15.042], [1.524, 3.838, -15.046], [-3.412, 3.292, -15.066], [-1.893, 10.279, -15.043], [-4.167, 8.667, -15.046], [-1.141, 4.898, -15.036], [-3.799, 5.974, -15.046], [-1.51, 7.59, -15.038], [1.809, 7.97, -13.961], [-0.11, 3.644, -13.915], [-3.525, 10.106, -13.919], [-5.443, 5.827, -13.907], [-3.13, 7.413, -13.917], [2.192, 5.258, -13.886], [-0.487, 6.342, -13.886], [-2.784, 4.744, -13.897], [-5.791, 8.508, -13.908], [-0.844, 9.045, -13.868], [0.279, 0.971, -13.84], [-2.68, 8.848, -11.834], [0.792, 4.872, -11.773], [-4.718, 10.882, -11.76], [-4.617, 4.688, -11.752], [-0.868, 2.293, -11.725], [0.33, 7.764, -11.688], [-2.192, 6.071, -11.652], [-6.14, 7.183, -11.637], [-2.177, 8.975, -9.443], [-4.281, 10.349, -9.32], [0.194, 4.47, -9.333], [-4.189, 4.358, -9.308], [-1.946, 3.213, -9.334], [-6.212, 8.833, -9.283], [-4.142, 5.789, -7.284], [0.047, 5.863, -7.276], [-4.263, 11.712, -7.264], [-2.095, 7.383, -7.357], [2.101, 7.451, -7.325], [-6.276, 7.267, -7.244], [-4.176, 4.429, -5.22], [-2.088, 8.96, -5.22], [-4.176, 10.334, -5.22], [2.088, 3.055, -5.22], [0.0, 4.429, -5.22], [-2.088, 3.055, -5.22], [-4.176, 5.803, -3.132], [-2.088, 7.381, -3.132], [-4.176, 11.708, -3.132], [-6.264, 7.381, -3.132], [0.0, 5.803, -3.132], [2.088, 7.381, -3.132], [-4.176, 4.429, -1.044], [-2.088, 8.96, -1.044], [-4.176, 10.334, -1.044], [2.088, 3.055, -1.044], [0.0, 4.429, -1.044], [-2.088, 3.055, -1.044], [-4.176, 5.803, 1.044], [-2.088, 7.381, 1.044], [-4.176, 11.708, 1.044], [-6.264, 7.381, 1.044], [0.0, 5.803, 1.044], [2.088, 7.381, 1.044], [-4.176, 4.429, 3.132], [-2.088, 8.96, 3.132], [-4.176, 10.334, 3.132], [2.088, 3.055, 3.132], [0.0, 4.429, 3.132], [-2.088, 3.055, 3.132], [-4.176, 5.803, 5.22], [-2.088, 7.381, 5.22], [-4.176, 11.708, 5.22], [-6.264, 7.381, 5.22], [0.0, 5.803, 5.22], [2.088, 7.381, 5.22], [-0.007, 4.383, 7.29], [-4.178, 10.309, 7.283], [-4.155, 4.46, 7.32], [-2.072, 8.998, 7.288], [-2.104, 3.034, 7.32], [-6.258, 8.904, 7.363], [-0.096, 5.771, 9.332], [-4.148, 11.654, 9.36], [-4.106, 5.864, 9.394], [2.071, 7.234, 9.333], [-2.057, 7.456, 9.389], [-6.276, 7.34, 9.486], [-4.183, 10.232, 11.401], [-2.027, 2.894, 11.376], [-0.106, 4.424, 11.41], [-3.969, 4.442, 11.434], [-1.936, 9.088, 11.425], [1.997, 3.054, 11.548], [2.22, 7.14, 13.736], [-6.358, 6.03, 13.752], [-3.838, 7.722, 13.787], [-4.604, 10.548, 13.852], [-0.854, 8.158, 13.824], [-0.532, 4.939, 13.861], [-3.372, 4.832, 13.877], [1.498, 2.902, 13.936], [0.29, 6.828, 15.942], [-5.009, 8.996, 15.97], [-1.971, 5.208, 15.99], [-2.77, 10.602, 15.998], [-4.65, 6.293, 15.989], [-1.602, 2.552, 16.012], [2.92, 5.778, 16.008], [-7.294, 7.366, 16.022], [0.661, 4.153, 16.023], [-4.272, 3.595, 16.017], [-2.355, 7.922, 16.061], [-5.672, 7.541, 17.142], [-7.962, 5.925, 17.147], [-5.304, 4.848, 17.138], [0.021, 2.712, 17.152], [2.294, 4.325, 17.146], [-2.639, 3.788, 17.15], [-3.013, 6.457, 17.145], [-3.399, 9.148, 17.168], [1.915, 7.02, 17.156], [-0.36, 5.4, 17.16], [-0.724, 8.068, 17.184], [-6.323, 6.096, 18.315], [-4.051, 7.704, 18.317], [-0.625, 1.275, 18.322], [1.651, 2.884, 18.317], [-4.433, 10.393, 18.311], [1.267, 5.573, 18.316], [-3.669, 5.028, 18.308], [-1.008, 3.958, 18.324], [0.9, 8.25, 18.321], [-1.383, 6.632, 18.322], [-1.768, 9.327, 18.329], [-2.824, 10.533, 20.509], [-7.373, 7.312, 20.507], [-1.677, 2.478, 20.512], [-4.338, 3.552, 20.512], [-5.096, 8.919, 20.508], [0.599, 4.091, 20.508], [-2.064, 5.162, 20.51], [-4.722, 6.235, 20.508], [2.874, 5.698, 20.51], [0.219, 6.772, 20.511], [-2.444, 7.847, 20.508], [-1.769, 9.316, 22.699], [-6.324, 6.094, 22.7], [-0.63, 1.263, 22.7], [0.889, 8.241, 22.7], [-4.046, 7.705, 22.7], [1.648, 2.872, 22.7], [-1.01, 3.946, 22.7], [-3.666, 5.021, 22.699], [-4.426, 10.389, 22.699], [1.268, 5.557, 22.701], [-1.388, 6.631, 22.698], [-5.295, 4.849, 23.859], [-5.675, 7.533, 23.86], [0.02, 2.702, 23.859], [-2.638, 3.776, 23.859], [-3.397, 9.144, 23.859], [2.297, 4.312, 23.859], [-0.361, 5.386, 23.86], [-3.018, 6.46, 23.859], [-7.953, 5.923, 23.859], [1.918, 6.996, 23.86], [-0.74, 8.071, 23.859], [-2.749, 10.583, 25.019], [-7.304, 7.362, 25.02], [-1.609, 2.531, 25.019], [-4.266, 3.605, 25.019], [-5.026, 8.973, 25.019], [0.668, 4.142, 25.019], [-1.989, 5.216, 25.02], [-4.646, 6.289, 25.019], [2.946, 5.752, 25.02], [0.289, 6.826, 25.02], [-2.368, 7.899, 25.019], [-1.696, 9.368, 27.208], [-6.251, 6.147, 27.209], [-0.558, 1.316, 27.208], [0.961, 8.294, 27.208], [-3.973, 7.758, 27.208], [1.72, 2.926, 27.208], [-0.937, 4.0, 27.208], [-3.594, 5.073, 27.209], [-4.353, 10.442, 27.209], [1.341, 5.61, 27.208], [-1.316, 6.684, 27.209], [-2.748, 10.58, 29.397], [-7.303, 7.359, 29.397], [-1.609, 2.527, 29.397], [-4.267, 3.6, 29.397], [-5.026, 8.97, 29.397], [0.669, 4.138, 29.397], [-1.989, 5.211, 29.398], [-4.646, 6.285, 29.397], [2.946, 5.749, 29.397], [0.289, 6.822, 29.397], [-2.368, 7.896, 29.397], [-5.295, 4.845, 30.557], [-5.674, 7.529, 30.557], [0.02, 2.698, 30.557], [-2.638, 3.771, 30.557], [-3.397, 9.14, 30.557], [2.297, 4.308, 30.556], [-0.36, 5.382, 30.557], [-3.017, 6.455, 30.556], [-7.952, 5.918, 30.556], [1.918, 6.992, 30.557], [-0.74, 8.066, 30.557], [-1.768, 9.309, 31.717], [-6.324, 6.089, 31.716], [-0.629, 1.257, 31.715], [0.889, 8.236, 31.716], [-4.046, 7.698, 31.716], [1.648, 2.867, 31.716], [-1.009, 3.942, 31.716], [-3.666, 5.015, 31.715], [-4.426, 10.384, 31.714], [1.27, 5.552, 31.717], [-1.389, 6.626, 31.716], [-2.818, 10.523, 33.902], [-7.369, 7.302, 33.9], [-1.678, 2.47, 33.9], [-4.34, 3.547, 33.902], [-5.092, 8.916, 33.904], [0.596, 4.08, 33.902], [-2.063, 5.154, 33.903], [-4.714, 6.23, 33.904], [2.878, 5.691, 33.901], [0.215, 6.766, 33.904], [-2.437, 7.838, 33.904]]}}, {"contact_face": "(0001)", "contact_strains_percent": [-3.5, -5.5], "area_angstrom2": 98.6, "formula": "C60Al45As25Ga53Sb28V120", "electron_barrier_eV": 0.06, "hole_barrier_eV": 0.36, "interface_energy_J_per_m2": 0.94, "rough_electron_barriers_at_the_semiconductors_upper_and_lower_faces_from_the_field_in_its_middle_eV": [-0.03, 0.14], "k_mesh": [4, 2, 1], "largest_force_eV_per_angstrom": 0.055, "relaxation_settled": true, "thickest_mixed_layer_angstrom": 0.0, "contact_atoms": 225, "contact_atoms_over_3.6_angstrom_from_the_semiconductors": 171, "structure_from_the_learned_potential": {"lattice_angstrom": [[-8.351, 0.0, 0.0], [-4.176, -11.811, 0.0], [2.773, -1.312, 52.337]], "species": ["V", "V", "V", "V", "V", "V", "V", "V", "V", "V", "V", "V", "V", "V", "V", "C", "C", "C", "C", "C", "C", "C", "C", "C", "C", "C", "C", "C", "C", "C", "V", "V", "V", "V", "V", "V", "V", "V", "V", "V", "V", "V", "V", "V", "V", "Ga", "Ga", "Ga", "Ga", "Ga", "Sb", "Sb", "Sb", "Sb", "Ga", "As", "As", "As", "As", "Ga", "Ga", "Ga", "Ga", "Ga", "Ga", "Ga", "Sb", "Sb", "Sb", "Sb", "As", "Ga", "As", "Ga", "As", "Ga", "As", "Ga", "Ga", "Sb", "Ga", "Sb", "Ga", "Sb", "Ga", "Sb", "As", "Ga", "As", "Ga", "As", "Ga", "As", "Ga", "Ga", "Sb", "Ga", "Sb", "Ga", "Sb", "Ga", "Sb", "As", "Ga", "As", "Ga", "As", "Ga", "As", "Ga", "Ga", "Sb", "Ga", "Sb", "Ga", "Sb", "Ga", "Sb", "As", "As", "As", "As", "Ga", "Ga", "Ga", "Ga", "Ga", "Ga", "Sb", "Sb", "Ga", "Ga", "Sb", "Sb", "Ga", "As", "As", "As", "As", "Ga", "Ga", "Ga", "Sb", "Sb", "Sb", "Sb", "Ga", "Ga", "Ga", "Ga", "As", "V", "V", "V", "V", "V", "V", "V", "V", "V", "V", "V", "V", "V", "V", "V", "C", "C", "C", "C", "C", "C", "C", "C", "C", "C", "C", "C", "C", "C", "C", "V", "V", "V", "V", "V", "V", "V", "V", "V", "V", "V", "V", "V", "V", "V", "Al", "Al", "Al", "Al", "Al", "Al", "Al", "Al", "Al", "Al", "Al", "Al", "Al", "Al", "Al", "V", "V", "V", "V", "V", "V", "V", "V", "V", "V", "V", "V", "V", "V", "V", "C", "C", "C", "C", "C", "C", "C", "C", "C", "C", "C", "C", "C", "C", "C", "V", "V", "V", "V", "V", "V", "V", "V", "V", "V", "V", "V", "V", "V", "V", "Al", "Al", "Al", "Al", "Al", "Al", "Al", "Al", "Al", "Al", "Al", "Al", "Al", "Al", "Al", "V", "V", "V", "V", "V", "V", "V", "V", "V", "V", "V", "V", "V", "V", "V", "C", "C", "C", "C", "C", "C", "C", "C", "C", "C", "C", "C", "C", "C", "C", "V", "V", "V", "V", "V", "V", "V", "V", "V", "V", "V", "V", "V", "V", "V", "Al", "Al", "Al", "Al", "Al", "Al", "Al", "Al", "Al", "Al", "Al", "Al", "Al", "Al", "Al"], "cartesian_positions_angstrom": [[-2.07, -2.342, -16.252], [-8.996, -4.734, -16.248], [-3.494, -4.734, -16.247], [-10.421, -7.12, -16.223], [-4.871, -2.355, -16.22], [-7.618, -2.356, -16.22], [-6.245, 0.013, -16.193], [-0.677, 0.018, -16.187], [-3.461, 0.019, -16.188], [-3.48, -9.458, -16.171], [-6.244, -4.728, -16.183], [-9.01, -9.458, -16.172], [-7.605, -7.093, -16.163], [-4.884, -7.094, -16.163], [-6.244, -9.447, -16.138], [-2.07, -5.511, -15.149], [-9.031, -3.145, -15.112], [-3.459, -3.145, -15.109], [-2.07, -0.79, -15.042], [-7.621, -0.784, -15.037], [-4.871, -0.781, -15.035], [-9.033, -7.872, -15.03], [-3.458, -7.874, -15.027], [-10.42, -10.222, -15.016], [-7.634, -5.493, -15.004], [-4.857, -5.493, -15.002], [-6.245, -3.142, -15.008], [-4.861, -10.235, -14.955], [-7.629, -10.235, -14.956], [-6.244, -7.861, -14.916], [-2.068, -3.939, -14.002], [-9.063, -6.277, -13.927], [-3.427, -6.279, -13.928], [-9.024, -1.587, -13.919], [-3.467, -1.585, -13.918], [-4.815, -3.898, -13.864], [-11.8, -11.034, -13.847], [-7.674, -3.899, -13.867], [-9.039, -11.032, -13.843], [-6.245, -1.575, -13.848], [-10.418, -8.656, -13.844], [-7.661, -8.628, -13.817], [-4.83, -8.629, -13.812], [-6.245, -11.066, -13.811], [-6.245, -6.232, -13.772], [-2.09, -2.502, -11.929], [-4.491, -6.912, -11.708], [-8.026, -6.94, -11.71], [-8.309, -0.583, -11.7], [-4.192, -0.578, -11.695], [-6.27, -9.61, -11.661], [-2.079, -5.386, -11.644], [-6.251, -4.202, -11.637], [-10.435, -10.336, -11.568], [-2.082, -2.81, -9.505], [-8.342, -1.416, -9.347], [-4.176, -1.416, -9.344], [-8.298, -7.45, -9.32], [-4.216, -7.445, -9.323], [-10.434, -8.753, -9.401], [-6.259, -2.768, -9.371], [-6.254, -8.803, -9.172], [-8.366, -5.971, -7.299], [-4.157, -5.971, -7.299], [-8.295, -0.097, -7.269], [-4.227, -0.096, -7.268], [-2.086, -4.381, -7.391], [-6.261, -4.424, -7.338], [-10.437, -10.307, -7.307], [-6.26, -10.448, -7.22], [-8.351, -7.381, -5.22], [-10.439, -8.755, -5.22], [-4.176, -7.381, -5.22], [-6.264, -8.755, -5.22], [-4.176, -1.476, -5.22], [-6.264, -2.85, -5.22], [-8.351, -1.476, -5.22], [-2.088, -2.85, -5.22], [-8.351, -6.008, -3.132], [-10.439, -10.334, -3.132], [-4.176, -6.008, -3.132], [-6.264, -10.334, -3.132], [-4.176, -0.103, -3.132], [-6.264, -4.429, -3.132], [-8.351, -0.103, -3.132], [-2.088, -4.429, -3.132], [-8.351, -7.381, -1.044], [-10.439, -8.755, -1.044], [-4.176, -7.381, -1.044], [-6.264, -8.755, -1.044], [-4.176, -1.476, -1.044], [-6.264, -2.85, -1.044], [-8.351, -1.476, -1.044], [-2.088, -2.85, -1.044], [-8.351, -6.008, 1.044], [-10.439, -10.334, 1.044], [-4.176, -6.008, 1.044], [-6.264, -10.334, 1.044], [-4.176, -0.103, 1.044], [-6.264, -4.429, 1.044], [-8.351, -0.103, 1.044], [-2.088, -4.429, 1.044], [-8.351, -7.381, 3.132], [-10.439, -8.755, 3.132], [-4.176, -7.381, 3.132], [-6.264, -8.755, 3.132], [-4.176, -1.476, 3.132], [-6.264, -2.85, 3.132], [-8.351, -1.476, 3.132], [-2.088, -2.85, 3.132], [-8.351, -6.008, 5.22], [-10.439, -10.334, 5.22], [-4.176, -6.008, 5.22], [-6.264, -10.334, 5.22], [-4.176, -0.103, 5.22], [-6.264, -4.429, 5.22], [-8.351, -0.103, 5.22], [-2.088, -4.429, 5.22], [-8.345, -7.434, 7.282], [-4.182, -7.433, 7.283], [-4.18, -1.453, 7.321], [-8.348, -1.453, 7.321], [-6.264, -2.821, 7.281], [-2.088, -2.827, 7.286], [-6.263, -8.792, 7.308], [-10.439, -8.812, 7.363], [-8.304, -6.02, 9.297], [-4.227, -6.019, 9.298], [-2.089, -4.563, 9.254], [-6.266, -4.419, 9.35], [-4.189, -0.082, 9.418], [-8.345, -0.081, 9.419], [-6.268, -10.34, 9.435], [-10.442, -10.312, 9.563], [-2.082, -2.956, 11.226], [-4.11, -1.594, 11.409], [-8.408, -1.591, 11.411], [-4.2, -7.296, 11.419], [-8.33, -7.291, 11.42], [-6.259, -2.881, 11.455], [-6.267, -8.685, 11.459], [-10.44, -8.581, 11.576], [-6.259, -4.405, 13.652], [-6.247, -10.12, 13.704], [-2.088, -3.832, 13.7], [-10.433, -11.514, 13.735], [-4.211, -6.436, 13.744], [-8.324, -6.421, 13.745], [-3.758, -1.074, 13.787], [-8.753, -1.08, 13.791], [-10.43, -8.509, 14.066], [-2.079, -0.444, 15.85], [-9.021, -2.837, 15.879], [-3.487, -2.838, 15.879], [-2.077, -5.259, 15.875], [-6.255, -7.61, 15.907], [-4.88, -5.236, 15.914], [-7.626, -5.237, 15.917], [-6.254, -2.85, 15.926], [-3.483, -7.608, 15.938], [-9.026, -7.607, 15.94], [-7.669, -9.944, 15.943], [-4.839, -9.945, 15.945], [-4.888, -0.49, 16.0], [-7.622, -0.49, 16.002], [-10.431, -9.967, 16.034], [-2.078, -2.077, 16.989], [-3.463, -4.446, 17.017], [-9.044, -4.447, 17.018], [-10.43, -6.816, 17.068], [-6.254, -9.172, 17.079], [-4.88, -6.806, 17.081], [-7.642, -11.518, 17.09], [-4.867, -11.519, 17.091], [-7.628, -6.808, 17.083], [-6.253, -4.429, 17.089], [-4.862, -2.084, 17.099], [-7.646, -2.085, 17.1], [-3.468, -9.168, 17.14], [-9.04, -9.168, 17.141], [-10.43, -11.533, 17.203], [-2.076, -3.664, 18.208], [-3.437, -1.309, 18.237], [-0.717, -1.309, 18.238], [-3.466, -6.012, 18.236], [-9.04, -6.013, 18.237], [-4.839, -3.671, 18.242], [-7.666, -3.671, 18.242], [-6.252, -6.015, 18.253], [-6.253, -10.749, 18.265], [-4.871, -8.375, 18.274], [-7.634, -8.376, 18.274], [-10.429, -8.363, 18.29], [-6.252, -1.326, 18.295], [-9.012, -10.747, 18.309], [-11.845, -10.747, 18.31], [-6.255, -7.605, 20.466], [-9.037, -7.607, 20.462], [-7.641, -9.969, 20.473], [-3.473, -7.607, 20.462], [-10.431, -9.974, 20.473], [-4.857, -0.533, 20.465], [-4.869, -9.969, 20.473], [-7.653, -0.533, 20.465], [-6.255, -2.901, 20.458], [-2.079, -0.522, 20.457], [-9.044, -2.889, 20.443], [-7.65, -5.25, 20.453], [-3.465, -2.889, 20.443], [-2.079, -5.247, 20.44], [-4.859, -5.25, 20.453], [-6.254, -6.026, 22.658], [-9.039, -6.026, 22.656], [-7.647, -8.388, 22.662], [-3.47, -6.026, 22.656], [-10.43, -8.389, 22.66], [-9.038, -10.754, 22.662], [-4.862, -8.388, 22.662], [-11.822, -10.754, 22.662], [-6.254, -1.306, 22.659], [-6.254, -10.754, 22.662], [-0.688, -1.306, 22.657], [-7.648, -3.666, 22.656], [-3.47, -1.306, 22.657], [-2.079, -3.666, 22.652], [-4.861, -3.666, 22.656], [-7.647, -6.808, 23.828], [-10.43, -6.809, 23.828], [-9.039, -9.172, 23.83], [-4.863, -6.808, 23.828], [-3.471, -9.172, 23.83], [-10.43, -11.535, 23.83], [-6.255, -9.172, 23.83], [-4.863, -11.535, 23.83], [-7.647, -2.086, 23.827], [-7.647, -11.535, 23.83], [-2.079, -2.087, 23.827], [-9.039, -4.447, 23.826], [-4.863, -2.086, 23.827], [-3.471, -4.447, 23.826], [-6.255, -4.447, 23.826], [-6.253, -7.591, 25.001], [-9.037, -7.591, 25.0], [-7.645, -9.954, 25.002], [-3.469, -7.591, 25.0], [-10.429, -9.954, 25.002], [-4.861, -0.507, 25.001], [-4.861, -9.954, 25.002], [-7.645, -0.507, 25.001], [-6.253, -2.868, 24.999], [-2.077, -0.507, 25.001], [-9.037, -2.868, 24.999], [-7.645, -5.229, 24.999], [-3.469, -2.868, 24.999], [-2.077, -5.229, 24.998], [-4.861, -5.229, 24.999], [-6.257, -6.005, 27.199], [-9.041, -6.005, 27.199], [-7.649, -8.367, 27.2], [-3.473, -6.005, 27.199], [-10.433, -8.367, 27.2], [-9.041, -10.729, 27.201], [-4.865, -8.367, 27.2], [-11.825, -10.729, 27.201], [-6.257, -1.281, 27.2], [-6.257, -10.729, 27.201], [-0.689, -1.281, 27.2], [-7.649, -3.643, 27.199], [-3.473, -1.281, 27.2], [-2.081, -3.643, 27.199], [-4.865, -3.643, 27.199], [-6.254, -7.6, 29.397], [-9.039, -7.6, 29.397], [-7.646, -9.961, 29.399], [-3.471, -7.6, 29.397], [-10.431, -9.961, 29.4], [-4.863, -0.511, 29.398], [-4.862, -9.961, 29.4], [-7.646, -0.511, 29.399], [-6.254, -2.873, 29.396], [-2.079, -0.511, 29.398], [-9.038, -2.873, 29.396], [-7.646, -5.237, 29.396], [-3.471, -2.873, 29.396], [-2.079, -5.237, 29.395], [-4.862, -5.237, 29.395], [-7.647, -6.818, 30.564], [-10.431, -6.818, 30.564], [-9.039, -9.179, 30.567], [-4.863, -6.818, 30.564], [-3.471, -9.179, 30.568], [-10.431, -11.54, 30.568], [-6.254, -9.179, 30.567], [-4.862, -11.54, 30.568], [-7.647, -2.091, 30.565], [-7.647, -11.539, 30.568], [-2.079, -2.091, 30.565], [-9.039, -4.454, 30.563], [-4.863, -2.091, 30.565], [-3.471, -4.455, 30.563], [-6.255, -4.454, 30.563], [-6.253, -6.035, 31.736], [-9.038, -6.035, 31.736], [-7.645, -8.397, 31.739], [-3.47, -6.036, 31.736], [-10.43, -8.398, 31.742], [-9.039, -10.756, 31.743], [-4.86, -8.398, 31.742], [-11.821, -10.756, 31.747], [-6.254, -1.306, 31.74], [-6.251, -10.756, 31.743], [-0.685, -1.306, 31.74], [-7.645, -3.67, 31.736], [-3.469, -1.306, 31.738], [-2.078, -3.67, 31.734], [-4.861, -3.67, 31.734], [-6.249, -7.633, 33.934], [-9.046, -7.632, 33.934], [-7.648, -9.997, 33.943], [-3.472, -7.617, 33.951], [-10.437, -9.984, 33.962], [-4.867, -0.532, 33.943], [-4.858, -9.984, 33.962], [-7.648, -0.53, 33.955], [-6.252, -2.892, 33.929], [-2.078, -0.532, 33.942], [-9.044, -2.891, 33.928], [-7.648, -5.264, 33.921], [-3.472, -2.888, 33.927], [-2.088, -5.256, 33.926], [-4.856, -5.257, 33.926]]}, "structure_relaxed_in_r2scan": {"lattice_angstrom": [[-8.351, 0.0, 0.0], [-4.176, -11.811, 0.0], [2.784, -1.278, 52.331]], "species": ["V", "V", "V", "V", "V", "V", "V", "V", "V", "V", "V", "V", "V", "V", "V", "C", "C", "C", "C", "C", "C", "C", "C", "C", "C", "C", "C", "C", "C", "C", "V", "V", "V", "V", "V", "V", "V", "V", "V", "V", "V", "V", "V", "V", "V", "Ga", "Ga", "Ga", "Ga", "Ga", "Sb", "Sb", "Sb", "Sb", "Ga", "As", "As", "As", "As", "Ga", "Ga", "Ga", "Ga", "Ga", "Ga", "Ga", "Sb", "Sb", "Sb", "Sb", "As", "Ga", "As", "Ga", "As", "Ga", "As", "Ga", "Ga", "Sb", "Ga", "Sb", "Ga", "Sb", "Ga", "Sb", "As", "Ga", "As", "Ga", "As", "Ga", "As", "Ga", "Ga", "Sb", "Ga", "Sb", "Ga", "Sb", "Ga", "Sb", "As", "Ga", "As", "Ga", "As", "Ga", "As", "Ga", "Ga", "Sb", "Ga", "Sb", "Ga", "Sb", "Ga", "Sb", "As", "As", "As", "As", "Ga", "Ga", "Ga", "Ga", "Ga", "Ga", "Sb", "Sb", "Ga", "Ga", "Sb", "Sb", "Ga", "As", "As", "As", "As", "Ga", "Ga", "Ga", "Sb", "Sb", "Sb", "Sb", "Ga", "Ga", "Ga", "Ga", "As", "V", "V", "V", "V", "V", "V", "V", "V", "V", "V", "V", "V", "V", "V", "V", "C", "C", "C", "C", "C", "C", "C", "C", "C", "C", "C", "C", "C", "C", "C", "V", "V", "V", "V", "V", "V", "V", "V", "V", "V", "V", "V", "V", "V", "V", "Al", "Al", "Al", "Al", "Al", "Al", "Al", "Al", "Al", "Al", "Al", "Al", "Al", "Al", "Al", "V", "V", "V", "V", "V", "V", "V", "V", "V", "V", "V", "V", "V", "V", "V", "C", "C", "C", "C", "C", "C", "C", "C", "C", "C", "C", "C", "C", "C", "C", "V", "V", "V", "V", "V", "V", "V", "V", "V", "V", "V", "V", "V", "V", "V", "Al", "Al", "Al", "Al", "Al", "Al", "Al", "Al", "Al", "Al", "Al", "Al", "Al", "Al", "Al", "V", "V", "V", "V", "V", "V", "V", "V", "V", "V", "V", "V", "V", "V", "V", "C", "C", "C", "C", "C", "C", "C", "C", "C", "C", "C", "C", "C", "C", "C", "V", "V", "V", "V", "V", "V", "V", "V", "V", "V", "V", "V", "V", "V", "V", "Al", "Al", "Al", "Al", "Al", "Al", "Al", "Al", "Al", "Al", "Al", "Al", "Al", "Al", "Al"], "cartesian_positions_angstrom": [[-2.078, -2.374, -16.254], [-9.018, -4.765, -16.257], [-3.49, -4.764, -16.256], [-10.43, -7.159, -16.23], [-4.873, -2.39, -16.223], [-7.632, -2.391, -16.222], [-6.251, -0.025, -16.193], [-0.688, -0.021, -16.185], [-3.466, -0.023, -16.188], [-3.486, -9.494, -16.165], [-6.253, -4.761, -16.2], [-9.022, -9.496, -16.168], [-7.624, -7.129, -16.167], [-4.88, -7.129, -16.165], [-6.25, -9.488, -16.149], [-2.08, -5.551, -15.147], [-9.048, -3.168, -15.103], [-3.462, -3.168, -15.099], [-2.077, -0.82, -15.015], [-7.627, -0.814, -15.034], [-4.88, -0.812, -15.031], [-9.041, -7.905, -15.02], [-3.466, -7.908, -15.011], [-10.428, -10.254, -15.0], [-7.643, -5.524, -15.013], [-4.866, -5.524, -15.011], [-6.253, -3.176, -15.014], [-4.868, -10.265, -14.944], [-7.64, -10.265, -14.95], [-6.252, -7.882, -14.926], [-2.078, -3.977, -14.013], [-9.07, -6.306, -13.927], [-3.442, -6.306, -13.926], [-9.011, -1.599, -13.911], [-3.497, -1.597, -13.908], [-4.825, -3.928, -13.885], [-11.805, -11.068, -13.834], [-7.687, -3.925, -13.886], [-9.051, -11.061, -13.825], [-6.25, -1.607, -13.839], [-10.425, -8.677, -13.841], [-7.662, -8.653, -13.816], [-4.851, -8.655, -13.806], [-6.258, -11.068, -13.796], [-6.257, -6.227, -13.761], [-2.084, -2.583, -11.932], [-4.567, -6.976, -11.747], [-7.952, -6.997, -11.752], [-8.42, -0.522, -11.695], [-4.093, -0.522, -11.692], [-6.285, -9.657, -11.634], [-2.081, -5.44, -11.729], [-6.264, -4.172, -11.69], [-10.446, -10.336, -11.606], [-2.083, -2.721, -9.499], [-8.32, -1.378, -9.343], [-4.2, -1.38, -9.342], [-8.299, -7.43, -9.327], [-4.228, -7.429, -9.327], [-10.439, -8.73, -9.434], [-6.26, -2.771, -9.386], [-6.263, -8.794, -9.146], [-8.378, -5.965, -7.303], [-4.149, -5.964, -7.302], [-8.277, -0.084, -7.255], [-4.247, -0.085, -7.255], [-2.087, -4.356, -7.411], [-6.264, -4.416, -7.338], [-10.438, -10.273, -7.314], [-6.262, -10.456, -7.21], [-8.351, -7.381, -5.22], [-10.439, -8.755, -5.22], [-4.176, -7.381, -5.22], [-6.264, -8.755, -5.22], [-4.176, -1.476, -5.22], [-6.264, -2.85, -5.22], [-8.351, -1.476, -5.22], [-2.088, -2.85, -5.22], [-8.351, -6.008, -3.132], [-10.439, -10.334, -3.132], [-4.176, -6.008, -3.132], [-6.264, -10.334, -3.132], [-4.176, -0.103, -3.132], [-6.264, -4.429, -3.132], [-8.351, -0.103, -3.132], [-2.088, -4.429, -3.132], [-8.351, -7.381, -1.044], [-10.439, -8.755, -1.044], [-4.176, -7.381, -1.044], [-6.264, -8.755, -1.044], [-4.176, -1.476, -1.044], [-6.264, -2.85, -1.044], [-8.351, -1.476, -1.044], [-2.088, -2.85, -1.044], [-8.351, -6.008, 1.044], [-10.439, -10.334, 1.044], [-4.176, -6.008, 1.044], [-6.264, -10.334, 1.044], [-4.176, -0.103, 1.044], [-6.264, -4.429, 1.044], [-8.351, -0.103, 1.044], [-2.088, -4.429, 1.044], [-8.351, -7.381, 3.132], [-10.439, -8.755, 3.132], [-4.176, -7.381, 3.132], [-6.264, -8.755, 3.132], [-4.176, -1.476, 3.132], [-6.264, -2.85, 3.132], [-8.351, -1.476, 3.132], [-2.088, -2.85, 3.132], [-8.351, -6.008, 5.22], [-10.439, -10.334, 5.22], [-4.176, -6.008, 5.22], [-6.264, -10.334, 5.22], [-4.176, -0.103, 5.22], [-6.264, -4.429, 5.22], [-8.351, -0.103, 5.22], [-2.088, -4.429, 5.22], [-8.34, -7.432, 7.275], [-4.183, -7.432, 7.276], [-4.176, -1.446, 7.32], [-8.347, -1.446, 7.321], [-6.262, -2.815, 7.291], [-2.086, -2.828, 7.298], [-6.262, -8.793, 7.315], [-10.437, -8.809, 7.374], [-8.284, -6.025, 9.3], [-4.237, -6.026, 9.301], [-2.085, -4.578, 9.253], [-6.26, -4.405, 9.36], [-4.186, -0.084, 9.43], [-8.335, -0.083, 9.429], [-6.262, -10.338, 9.44], [-10.436, -10.304, 9.572], [-2.082, -2.96, 11.217], [-4.11, -1.592, 11.402], [-8.407, -1.59, 11.402], [-4.216, -7.284, 11.433], [-8.302, -7.279, 11.434], [-6.259, -2.878, 11.483], [-6.26, -8.723, 11.501], [-10.434, -8.54, 11.557], [-6.256, -4.41, 13.689], [-6.26, -10.126, 13.771], [-2.082, -3.827, 13.698], [-10.433, -11.515, 13.777], [-4.132, -6.396, 13.756], [-8.39, -6.392, 13.759], [-3.745, -1.157, 13.822], [-8.765, -1.158, 13.822], [-10.433, -8.502, 14.056], [-2.081, -0.405, 15.82], [-9.026, -2.832, 15.879], [-3.486, -2.834, 15.881], [-2.081, -5.234, 15.87], [-6.254, -7.615, 15.887], [-4.879, -5.241, 15.903], [-7.628, -5.242, 15.904], [-6.253, -2.855, 15.919], [-3.487, -7.594, 15.927], [-9.026, -7.596, 15.927], [-7.665, -9.934, 15.981], [-4.844, -9.938, 15.979], [-4.894, -0.485, 15.985], [-7.619, -0.487, 15.984], [-10.43, -9.943, 16.03], [-2.078, -2.067, 16.992], [-3.467, -4.447, 17.02], [-9.042, -4.447, 17.017], [-10.43, -6.818, 17.058], [-6.253, -9.17, 17.094], [-4.88, -6.81, 17.077], [-7.644, -11.524, 17.09], [-4.867, -11.525, 17.091], [-7.629, -6.81, 17.075], [-6.254, -4.437, 17.074], [-4.864, -2.084, 17.085], [-7.644, -2.085, 17.083], [-3.462, -9.162, 17.147], [-9.047, -9.161, 17.148], [-10.431, -11.534, 17.187], [-2.077, -3.671, 18.216], [-3.447, -1.315, 18.236], [-0.706, -1.316, 18.238], [-3.467, -6.028, 18.235], [-9.039, -6.029, 18.234], [-4.848, -3.676, 18.236], [-7.662, -3.676, 18.235], [-6.254, -6.025, 18.251], [-6.254, -10.76, 18.276], [-4.869, -8.381, 18.278], [-7.637, -8.38, 18.277], [-10.429, -8.374, 18.304], [-6.254, -1.334, 18.291], [-9.026, -10.756, 18.31], [-11.835, -10.755, 18.312], [-6.255, -7.61, 20.468], [-9.034, -7.612, 20.466], [-7.642, -9.976, 20.474], [-3.476, -7.612, 20.464], [-10.431, -9.983, 20.477], [-4.856, -0.544, 20.465], [-4.868, -9.977, 20.474], [-7.654, -0.545, 20.466], [-6.255, -2.912, 20.452], [-2.08, -0.536, 20.458], [-9.043, -2.898, 20.442], [-7.651, -5.256, 20.45], [-3.466, -2.898, 20.442], [-2.079, -5.257, 20.439], [-4.858, -5.257, 20.451], [-6.252, -6.031, 22.654], [-9.035, -6.031, 22.65], [-7.645, -8.394, 22.658], [-3.468, -6.032, 22.65], [-10.428, -8.395, 22.657], [-9.035, -10.759, 22.658], [-4.86, -8.394, 22.658], [-11.82, -10.759, 22.659], [-6.252, -1.312, 22.654], [-6.252, -10.76, 22.659], [-0.685, -1.311, 22.653], [-7.645, -3.671, 22.649], [-3.468, -1.312, 22.652], [-2.076, -3.672, 22.649], [-4.858, -3.671, 22.649], [-7.647, -6.805, 23.827], [-10.431, -6.806, 23.826], [-9.039, -9.17, 23.831], [-4.863, -6.805, 23.827], [-3.471, -9.169, 23.831], [-10.431, -11.533, 23.829], [-6.255, -9.17, 23.83], [-4.863, -11.534, 23.83], [-7.648, -2.084, 23.826], [-7.647, -11.534, 23.83], [-2.079, -2.085, 23.826], [-9.039, -4.444, 23.824], [-4.863, -2.084, 23.826], [-3.47, -4.444, 23.824], [-6.255, -4.443, 23.824], [-6.258, -7.579, 25.002], [-9.042, -7.58, 25.001], [-7.65, -9.944, 25.004], [-3.474, -7.58, 25.001], [-10.434, -9.944, 25.003], [-4.866, -0.497, 25.002], [-4.866, -9.944, 25.004], [-7.65, -0.497, 25.003], [-6.258, -2.857, 25.0], [-2.082, -0.497, 25.003], [-9.042, -2.858, 25.0], [-7.65, -5.217, 24.999], [-3.475, -2.858, 25.0], [-2.082, -5.217, 24.998], [-4.866, -5.217, 24.999], [-6.255, -5.996, 27.194], [-9.039, -5.996, 27.194], [-7.647, -8.358, 27.195], [-3.471, -5.996, 27.194], [-10.43, -8.358, 27.196], [-9.039, -10.72, 27.197], [-4.863, -8.358, 27.196], [-11.822, -10.72, 27.197], [-6.255, -1.272, 27.197], [-6.255, -10.72, 27.197], [-0.687, -1.272, 27.197], [-7.647, -3.633, 27.195], [-3.471, -1.271, 27.197], [-2.079, -3.633, 27.195], [-4.863, -3.633, 27.195], [-6.258, -7.585, 29.389], [-9.041, -7.585, 29.389], [-7.65, -9.945, 29.392], [-3.474, -7.585, 29.39], [-10.433, -9.946, 29.393], [-4.866, -0.495, 29.392], [-4.866, -9.946, 29.392], [-7.65, -0.495, 29.393], [-6.258, -2.858, 29.39], [-2.082, -0.495, 29.392], [-9.041, -2.858, 29.39], [-7.649, -5.222, 29.388], [-3.474, -2.857, 29.389], [-2.082, -5.222, 29.387], [-4.866, -5.222, 29.387], [-7.647, -6.812, 30.562], [-10.431, -6.812, 30.561], [-9.04, -9.172, 30.566], [-4.862, -6.812, 30.561], [-3.471, -9.174, 30.566], [-10.431, -11.533, 30.568], [-6.254, -9.173, 30.565], [-4.862, -11.533, 30.568], [-7.646, -2.084, 30.564], [-7.647, -11.532, 30.568], [-2.079, -2.084, 30.564], [-9.039, -4.448, 30.56], [-4.863, -2.084, 30.563], [-3.471, -4.449, 30.561], [-6.255, -4.448, 30.561], [-6.25, -6.039, 31.733], [-9.036, -6.039, 31.733], [-7.643, -8.401, 31.738], [-3.468, -6.04, 31.733], [-10.428, -8.4, 31.74], [-9.037, -10.759, 31.742], [-4.859, -8.401, 31.741], [-11.819, -10.76, 31.744], [-6.251, -1.31, 31.74], [-6.25, -10.759, 31.742], [-0.683, -1.31, 31.74], [-7.644, -3.675, 31.733], [-3.468, -1.311, 31.738], [-2.076, -3.674, 31.733], [-4.86, -3.674, 31.732], [-6.246, -7.64, 33.926], [-9.046, -7.639, 33.925], [-7.646, -10.006, 33.94], [-3.47, -7.627, 33.941], [-10.433, -9.989, 33.955], [-4.867, -0.535, 33.938], [-4.857, -9.99, 33.955], [-7.646, -0.536, 33.948], [-6.248, -2.892, 33.922], [-2.073, -0.536, 33.936], [-9.044, -2.891, 33.923], [-7.647, -5.266, 33.911], [-3.47, -2.889, 33.923], [-2.086, -5.259, 33.917], [-4.854, -5.259, 33.917]]}}], "notes_on_the_results": {"notes": ["at electron barriers under 0.19 eV the Fermi level is inside r²SCAN's own conduction band, whose electrons may hold the barrier up", "the search could add or remove atoms at the chemical potentials given, as if from a reservoir, and the interface energy includes what that gained; had the two crystals been their only source, with pure elements left over or the alloy's proportions shifted, the same cells would give 1.81 J/m², or less if those elements reacted in turn"]}, "run_times": ["structure search with the learned potential PET-MAD, 3 runs (245 to 331 atoms): 1,317 to 1,764 s each on 16 vCPUs (AMD EPYC).", "r²SCAN relaxation in our DFT code, 3 runs (245 to 331 atoms): 178 to 420 s each on 60 vCPUs (AMD EPYC).", "r²SCAN single point in our DFT code (245 atoms): 914 s on 60 vCPUs (AMD EPYC).", "r²SCAN single point in our DFT code, 2 runs (247 to 331 atoms): 330 to 416 s each on 60 vCPUs (AMD EPYC)."]}